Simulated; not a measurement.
{"formula": "LiTbO2", "space_group": "Pnma", "property": "relaxed structure and formation energy", "method": {"name": "r²SCAN", "program": "our DFT code", "known_error": "On compounds of trivalent lanthanides with 4f in the core in our tests, it missed measured volumes by 1.5% and five formation enthalpies by 0.1 eV per atom on average. Its competing phases and elements may have used one too. Put on one zero, their energies agreed within 0.13 meV per atom in nine of ten, but about one magnetic run in fifty ended in another state."}, "notes": ["A learned potential took the relaxation's first steps, and DFT finished it. No distortion of lower symmetry was looked for, except any that an order of spins or orbitals brings, so the crystal may be unstable against one.", "The hull is built from a list of measured and predicted phases of these elements, in the same method. Most of those were relaxed by a learned potential and then loosely by DFT, which in a few left the potential's cell as it was.", "A label such as O1 counts that element's sites, in the structure's order.", "Tb is calculated as trivalent, with its 4f electrons held in the core, so their moment and levels are left out. Its PAW file is pslibrary's, regenerated with an added f projector that was set by agreement with VASP.", "The gap in r²SCAN is usually too narrow, but the 4f levels that are left out, above all Pr's and Tb's, can really lie inside a wide gap, and make the real one narrower still."], "values": {"formation_energy_eV_per_atom": -3.163, "energy_above_hull_meV_per_atom": 0, "band_gap_eV": 5.23, "gap_is_direct": true, "least_direct_gap_eV": 5.23, "density_g_per_cm3": 6.53, "volume_Å3_per_atom": 12.57, "magnetic_order_without_4f_moments": "none", "dimensions_of_bonding": 3, "is_polar": false, "nearest_neighbours_Å": {"Li–O": 1.9, "Tb–O": 2.22}, "neighbours": {"Li": "4 O (1 at 1.90, 1 at 1.92 and 2 at 2.16 Å, the nearest two 138° apart) [LiO₄ tetrahedron, uneven bonds, angles 100 to 138°]", "Tb": "6 O at 2.22 to 2.42 Å [TbO₆ octahedron, angles 82 to 99°]", "O1": "3 Li (1 at 1.92 and 2 at 2.16 Å) and 3 Tb (2 at 2.36 and 1 at 2.42 Å)", "O2": "1 Li at 1.90 Å and 3 Tb (1 at 2.22 and 2 at 2.24 Å)"}, "shortest_distances_of_other_pairs_Å": {"Li–Li": 2.47, "Li–Tb": 2.99, "Tb–Tb": 3.39}, "lowest_mixture_of_other_formulas": [{"formula": "Tb2O3", "space_group": "Ia-3", "share_of_atoms": 0.625, "formation_energy_eV_per_atom": -3.864, "structure_is_from": "the Materials Project"}, {"formula": "Li2O", "space_group": "Fm-3m", "share_of_atoms": 0.375, "formation_energy_eV_per_atom": -1.982, "structure_is_from": "the Materials Project"}], "energy_above_that_mixture_meV_per_atom": -5}, "structure": {"cell": {"a": 11.23, "b": 3.39, "c": 5.283}, "sites": [["Li", "4c", 0.0657, 0.25, 0.0961], ["Tb", "4c", 0.3596, 0.25, 0.0453], ["O", "4c", 0.0268, 0.25, 0.743], ["O", "4c", 0.2036, 0.25, 0.3029]], "relaxed_in": "r²SCAN", "before_relaxation": {"source": "a calculated one from the Materials Project", "space_group": "Pnma", "cell": {"a": 11.212, "b": 3.385, "c": 5.272}, "sites": [["Li", "4c", 0.0657, 0.25, 0.0987], ["Tb", "4c", 0.3595, 0.25, 0.0476], ["O", "4c", 0.0262, 0.25, 0.7444], ["O", "4c", 0.204, 0.25, 0.3058]]}}, "notes_on_the_results": {"notes": ["The formation energy is relative to bcc Li, hcp Tb (with weak ferromagnetic 5d moments in r²SCAN; another order or stacking of that metal may lie slightly lower) and O₂ molecules.", "Only estimates put some other structures of this formula higher, so one may still be lower. They rest on stored DFT results in VASP's r²SCAN, shifted by a fit to the scale of our DFT code's r²SCAN. Only the shift depends on structures that a learned potential relaxed. The nearest are in space groups P2_1/c and I4_1/amd, and are estimated to lie about 15 and 35 meV per atom higher.", "The relaxed crystal is itself among the listed phases, one from the Materials Project, and the Materials Project or the COD lists a sample in its space group.", "Formation energies here have false steps from one lanthanide to the next. In our tests against measurement, and relative to La₂O₃, the sesquioxides in plain r²SCAN are bound too weakly by 0.4 eV for each Pr, 0.25 for Nd and 0.1 for Sm, and too strongly for Tb to Tm. The steps are smaller in alloys. The energy above the hull mostly cancels these steps. These calculations overstate the lanthanides' contraction. In our r²SCAN tests against measured cells, insulators' volumes were typically 2% too large with Pr or Nd and 1 to 2% too small with Dy to Tm, against 0.5% too large with Y, La or Lu.", "No moments survive from a start with parallel spins.", "The band gap is direct, at Γ. The valence bands are as high at a point near k = (0, 0, 0.13), to within 0.01 eV. Here k is in the reciprocal axes of the conventional cell."]}, "run_times": {"relaxation_and_ground_state": ["Our DFT code, r²SCAN single point, 2 runs (16 atoms): 15 s (48 k-points, spin-polarised) and 17 s (216 k-points) on 4 vCPUs (Intel Xeon).", "Our DFT code, r²SCAN relaxation (16 atoms, 48 k-points, 5 steps): 11 s on 4 vCPUs (Intel Xeon 6975P-C).", "Our DFT code, r²SCAN single point with band energies, 2 runs (16 atoms, 48 k-points): 9 s (bands at 11 k-points) and 21 s (bands at 90 k-points) on 4 vCPUs (Intel Xeon).", "Together these used 4.9 vCPU-minutes."]}}